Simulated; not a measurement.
{"formula": "YBiO3", "space_group": "R3c", "property": "point defect", "of": {"defect": "Mg on Y's site"}, "method": {"name": "HSE06 supercell at one k-point, with the atoms held where r²SCAN left them after a search in PBEsol, and corrected for its size", "program": "VASP 6.6.1, with our DFT code for the band gap and the permittivities, and pydefect 0.10.1 for the correction"}, "notes": ["Charges from +3 to −1 were calculated, in a supercell of 60 atoms whose images lie 10.5 Å apart. There, at one mean-value k-point, away from Γ, VASP relaxed 16 defect structures with PBEsol, and then, with r²SCAN, the best at each charge that the defect held. A relaxation stops, often at its first step in the second functional, once it is predicted to gain under 4 meV more in the first or 8 meV in the second, and that gain is counted. One that runs out of steps may have up to 50 meV left. The size correction (after Kumagai and Oba) uses a static permittivity of 21 to 26 by axis.", "This Mg has no valence electron left to give once the defect's charge is −1, so at +3 the further holes are on the host's atoms. Only the nearest neighbours are listed, so longer bonds may be left out.", "In such a compound of Bi, HSE06's gap may be too wide as well as too narrow, and the levels' depths err with it.", "The remaining notes are on the crystal's structure and ground state.", "With spin–orbit coupling a gap in r²SCAN is usually too narrow, so it needn't be nearer the real one than the gap without."], "caution": "Some of these results are doubtful; see the notes after them.", "structure": {"cell": {"a": 6.055, "c": 15.025}, "sites": [["Y", "6a", 0, 0, 0], ["Bi", "6a", 0, 0, 0.2119], ["O", "18b", 0.0464, 0.2907, 0.1118]], "relaxed_in": "r²SCAN", "starting_structure": "a calculated one from the Materials Project"}, "values": {"host_band_gap_eV": 4.3, "stable_charges": null, "transition_levels": [{"charges": "+3/-1", "above_valence_band_eV": null, "below_conduction_band_eV": null}]}, "ground_state": {"method": "r²SCAN", "program": "our DFT code", "energy_above_hull_meV_per_atom": 65, "magnetic_order": "none"}, "notes_on_the_results": {"notes": ["VASP then ran HSE06 on four of the defect's structures and on the perfect cell, with the atoms held. Those are the states that were stable in r²SCAN or might become so, and the hybrid hasn't tested any other charge. The valence-band top is the perfect cell's highest level, moved by r²SCAN's step from its k-point to the true top, and the gap of 4.3 eV is HSE06's by our DFT code. These values leave out spin–orbit coupling, which narrows the ground state's gap by 0.46 eV.", "As the Fermi level rises through the gap, the defect's charge seems to go from +3 to −1. (+3/−1) isn't settled: at a charge of 0, the search for a trapped hole found only one that has at most a quarter of its orbital on any one atom, and whose depth this method can't give. Such a carrier can still be a small polaron that one atom shares with its neighbours. By r²SCAN or r²SCAN+rVV10, with the self-interaction taken out, most that we examined had over two thirds of their orbital on seven atoms. Whatever that state's energy, the charges +1 and −1 cross 0.53 eV above the valence-band top and 3.77 eV below the conduction-band bottom, so the acceptor level is at least that deep. The charge of +3 may not be stable at all, since the state at a charge of 0 may lie lower.", "Counting from the valence-band top, the study from r²SCAN's energies, in the same gap, has (+3/−1) unsettled at 0.95 eV.", "At a charge of −1, it has 6 O at 2.11 to 2.30 Å, where Y had 6 O at 2.22 to 2.35 Å. At a charge of +3, it has 6 O at 2.07 to 2.47 Å, where Y had 6 O at 2.22 to 2.35 Å.", "These further numbers aren't settled. By HSE06's own states, at +3, +2, +1 and −1, (+3/−1) lies 0.80 eV above the valence-band top.", "The remaining notes are on the crystal's structure and ground state.", "Another structure of this formula, one built by analogy in space group C2/c, lies 14 meV per atom below the crystal.", "Without spin–orbit coupling, a wide gap in r²SCAN of an oxide of Bi is typically within about 10% of the measured edge of absorption."], "on_the_method": {"known_error": "Only two deep acceptors' levels were checked, which were 0.06 and 0.13 eV deeper than measured."}}, "run_times": {"this_property": ["Our DFT code, r²SCAN single point (10 atoms, 4×4×4 k-mesh): 9 s on 4 vCPUs (Intel Xeon Platinum 8488C).", "Our DFT code, HSE06 single point with band energies (10 atoms, 3×3×3 k-mesh, bands at 4 k-points): 24 s on 16 vCPUs (AMD EPYC).", "Our DFT code, r²SCAN single point with band energies (10 atoms, 5×5×5 k-mesh, bands at 4 k-points): 8 s on 4 vCPUs (AMD EPYC).", "Our DFT code, r²SCAN DFPT Γ-point phonons, permittivity and Born charges with their ground state (10 atoms, 4×4×4 k-mesh, further k-points of its own for the field's response): 20 s on 16 vCPUs (AMD EPYC).", "pydefect, finite-size charge corrections, 28 runs: 2 to 4 s each on 4 vCPUs (AMD EPYC), summing to 79 s.", "Its runs, timed or not, include those on the perfect crystal, and the semilocal search for the defect's structures."]}}